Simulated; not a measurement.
{"formula": "Ag2HgSnTe4", "space_group": "I-42m", "property": "surface energy and work function", "of": {"face": "(0 0 1)", "termination": "half a plane of Ag, with 2 Te at 1.55 Å beneath it as cut"}, "method": {"name": "r²SCAN+rVV10 on a slab", "program": "dft", "known_error": "In our r²SCAN tests, work functions were 0.2 eV too low on average and up to 0.7 (37 faces of 16 crystals), and five elements' mean surface energies within 21% of measurement; compounds' are untested."}, "notes": ["The surface stress is rough: in our test on one face of a metal, it went from 0.8 to 1.9 N/m with the mesh and the thickness.", "The cut leaves half of one plane on each side, and a face that ends in a whole plane can have very different values.", "The cut breaks 9.7 Ag–Te (2.75 Å) bonds per nm², for the two new faces together.", "The slab is bare and stoichiometric. A learned potential (PET-OMat) chose its cut and starting positions, from which r²SCAN+rVV10 relaxed it. A reconstruction may have been missed, and no other thickness was tried.", "The values leave out spin–orbit coupling.", "The remaining notes are on the crystal's structure and ground state.", "r²SCAN+rVV10 puts Cu's and Ag's filled d levels too high, so such a compound's gap is typically 0.6 to 1.1 eV too narrow, and can close."], "caution": "Some of these results are doubtful; see the notes after them.", "structure": {"cell": {"a": 6.433, "c": 12.883}, "sites": [["Ag", "4d", 0, 0.5, 0.25], ["Hg", "2a", 0, 0, 0], ["Sn", "2b", 0, 0, 0.5], ["Te", "8i", 0.2457, 0.2457, 0.3706]], "relaxed_in": "r²SCAN+rVV10", "starting_structure": "a calculated one, made by putting other elements into a structure from the Materials Project or the Crystallography Open Database and relaxing it with the learned potential PET-OMat", "slab": {"atoms": 16, "thickness_A": 12.9, "surface_cell": {"a": 6.43, "b": 6.43, "gamma": 90.0}}}, "values": {"surface_energy_J_per_m2": 0.31, "work_function_eV": null, "tensile_surface_stress_averaged_over_directions_N_per_m": 0.4, "outer_atoms_move_out_from_slab_middle_A": {"Ag": -1.41}}, "ground_state": {"method": "r²SCAN+rVV10", "program": "dft", "energy_above_hull_meV_per_atom": 20, "magnetic_order": "none"}, "notes_on_the_results": {"notes": ["The crystal has next to no gap, but the slab has one of 0.62 eV, and its Fermi level is taken at the middle of that. So its levels are unreliable, and aren't given as values.", "Relaxing moves Ag atoms by up to 1.4 Å, so the values are of a face that has rearranged, and may no longer end as it was cut.", "The atoms of so soft a crystal can stay where the learned potential left them, with forces under the limit, so the outer atoms' moves are unsure."]}, "run_times": {"this_property": ["The learned potential PET-OMat, first guess at the structure, which DFT may not use (8 atoms): 8 s on 4 vCPUs (Intel Xeon).", "The learned potential PET-OMat, screening and relaxations of candidate slabs, 3 runs (at most 112 atoms): from 47 s (1 face) to 4.9 min (13 faces) on 16 vCPUs (AMD EPYC), summing to 7.1 min.", "r²SCAN+rVV10 relaxation in a fixed cell (16 atoms, 36 k-points, cell with vacuum, 5 steps): 4 s on one H100 GPU.", "r²SCAN+rVV10 relaxation in a fixed cell (48 atoms, 18 k-points, cell with vacuum, 8 steps): 3.8 min on 16 vCPUs (AMD EPYC).", "r²SCAN+rVV10 single point, 3 runs: from 98 s (16 atoms, 81 k-points, cell with vacuum) to 10 min (16 atoms, 432 k-points) on 4 vCPUs (Intel Xeon), summing to 14 min.", "r²SCAN+rVV10 single point (48 atoms, 36 k-points, cell with vacuum): 7 s on one H100 GPU.", "r²SCAN+rVV10 single point with band energies (16 atoms, 81 k-points, bands at 16 k-points, cell with vacuum): 48 s on 16 vCPUs (Intel Xeon).", "r²SCAN+rVV10 relaxation in a fixed cell, 2 runs (24 atoms, 25 k-points, cell with vacuum): 86 s (8 steps) and 96 s (6 steps) on 16 vCPUs.", "r²SCAN+rVV10 single point, 2 runs: 2.2 min (8 atoms, 735 k-points) and 2.9 min (24 atoms, 49 k-points, cell with vacuum) on 4 vCPUs (Intel Xeon 6975P-C).", "r²SCAN+rVV10 single point (24 atoms, 49 k-points, cell with vacuum): 2.0 min on 16 vCPUs (Intel Xeon).", "Together these used 5.8 vCPU-hours and 12 s of an H100.", "These runs were for 4 cuts of its faces together."]}}